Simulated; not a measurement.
{"formula": "Au2HfAl", "space_group": "Fm-3m", "property": "a structure, formation energy and energy above competing phases from up to four learned potentials", "method": {"name": "a look by learned potentials, starting from the crystal as relaxed in r²SCAN", "program": "UPET 0.3.1; MACE 0.3.16; ASE 3.30", "run_in": "the learned potential PET-MAD", "as_run": ["Learned potentials relaxed the crystal again, with its symmetry kept, so the structure and all values here come from their relaxations and not from DFT's. They give no moments and no gap. This is PET-MAD's structure."], "in_general": "Up to four learned potentials, and not DFT, relax the crystal, its elements and its likeliest competing phases: PET-MAD 1.6 and PET-OMATPES, which learned r²SCAN, and PET-OMat and MACE-MPA-0, which learned PBE. The first that suits it gives the values. None has dispersion or tells magnetic orders apart. For nine in ten dense, nonmagnetic crystals, volume was within 1% of r²SCAN's, and energy above competing phases within 25 meV per atom. ASE relaxes each structure, and our own scripts compare their energies. A gas is taken as a solid, with a fixed correction to r²SCAN's gas in the potentials that learned that functional."}, "notes": ["potential | learned from | space group | volume (Å³ per atom) | formation energy (eV per atom) | height above the lowest mixture (meV per atom)", "Fixed settings of the potentials' relaxations of a crystal and its competing phases, unless a run says otherwise: BFGS moves the atoms and the cell together, in steps of up to 0.15 Å, until the forces are under 0.003 eV/Å or ten energies in a row lie within 0.04 meV per atom. It stops after 300 steps, or fewer in a cell of over 20 atoms, and has then settled only if its energy moved by under 2 meV per atom in the last fifth of those steps."], "values": {"volume_in_a_learned_potential_at_its_own_relaxed_structure_in_Å³_per_atom": 17.85, "formation_energy_in_a_learned_potential_at_its_own_relaxed_structures_in_eV_per_atom": -0.511, "energy_above_competing_phases_in_a_learned_potential_at_its_own_relaxed_structures_in_meV_per_atom": 46}, "structure": {"cell": {"a": 6.573}, "sites": [["Au", "8c", 0.25, 0.25, 0.25], ["Hf", "4a", 0, 0, 0], ["Al", "4b", 0.5, 0.5, 0.5]], "relaxed_in": "r²SCAN", "starting_structure": "a calculated one from the Materials Project"}, "notes_on_the_results": {"notes": ["Learned potentials relaxed the crystal again, with its symmetry kept, so the structure and all values here come from their relaxations and not from DFT's. They give no moments and no gap. This is PET-MAD's structure.", "Relaxed Au₂HfAl: space group Fm-3m, 4 atoms in the primitive cell, 17.85 Å³ per atom, 13.94 g/cm³", "{\"group\": \"Fm-3m\", \"cell\": {\"a\": 6.585}, \"sites\": [[\"Au\", \"8c\", 0.25, 0.25, 0.25], [\"Hf\", \"4a\", 0, 0, 0], [\"Al\", \"4b\", 0.5, 0.5, 0.5]]}", "Neighbours: Au has 4 Al at 2.85 Å, 4 Hf at 2.85 Å and 6 Au at 3.29 Å. Hf has 8 Au at 2.85 Å and 6 Al at 3.29 Å. Al has 8 Au at 2.85 Å and 6 Hf at 3.29 Å.", "PET-MAD | r²SCAN | Fm-3m | 17.85 | −0.511 | 46", "PET-OMATPES | r²SCAN | Fm-3m | 17.63 | −0.542 | 49", "PET-OMat | PBE | Fm-3m | 18.04 | −0.528 | 29", "MACE-MPA-0 | PBE | Fm-3m | 17.98 | −0.503 | 33", "Each potential's energies are on its own scale. It relaxed the elements too, and the listed phases that were likeliest to compete: 8 compounds of other formulas. In PET-MAD the energy above these competing phases is 46 meV per atom, which is the height above the mixture.", "In PET-MAD and MACE-MPA-0, the lowest mixture is 50% HfAu₂ (from the Materials Project, space group I4/mmm), 25% AuAl₂ (from the Materials Project, space group Fm-3m) and 25% HfAuAl (from our own calculations, space group P6_3mc), by atoms. In PET-OMATPES and PET-OMat, it is 50% HfAu₂ (from the Materials Project, space group I4/mmm), 25% AuAl₂ (from the Materials Project, space group Fm-3m) and 25% HfAuAl (from our own calculations, space group P-62m), by atoms.", "Relaxing the crystal took 2 steps in PET-MAD, 2 steps in PET-OMATPES (from PET-MAD's result), 2 steps in PET-OMat and 2 steps in MACE-MPA-0."]}, "run_times": {"this_calculation": ["The learned potentials MACE-MPA-0, PET-MAD, PET-OMat and PET-OMATPES, relaxation in each, 14 runs: from 16 s (1 atom) to 42 s (9 atoms) on 4 vCPUs, summing to 6.9 min."]}}